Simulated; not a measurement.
{"property": "XPS core-level shifts at a defect", "host": "germanium", "formula": "Ge", "space_group": "Fd-3m", "defect": "As on a site of Ge next to N on a site of Ge", "symbol": "As_Ge–N_Ge(0)", "charge": 0, "series": ["Core-level shifts of N in germanium", "Core-level shifts of As in germanium", "Core-level shifts of the host's atoms around a guest on a site of Ge next to N on a site of Ge in germanium"], "method": "Every value is calculated by DFT, and not measured, in the plane-wave PAW program VASP 6.6.1. The cell has 216 sites, on the measured lattice (at 298 K, doi:10.1107/S0021889875010965), with one mean-value k-point, a cutoff of 410 eV, a finer grid for the density than usual and the PAW files As_GW, Ge_GW and N. The Ge that gets a hole has Ge_d_GW instead, whose d shell is in the valence, both with the hole and without, but not in the relaxation or the table of atoms. The start is the lowest state of this charge in an earlier search of many sites, shapes and spins, in r²SCAN and HSE06. Its relaxation is in the meta-GGA r²SCAN, as a closed shell. That state's bonds, charges and core levels are used to choose at most three atoms, within 5.5 Å of the defect. On that structure, r²SCAN, the screened hybrid HSE06 and the GGA PBEsol give each one's binding energy as the difference of two total energies (ΔSCF), without and with a whole core hole. Its electron leaves the cell, the valence electrons relax, and the atoms and the other core electrons are held. The hole has no spin, and there is no spin–orbit coupling. Such an energy holds a constant of the PAW file, so only its shift is given, from a reference in the same supercell. Our own code aligns each cell with the perfect one by its far atoms' core levels, and takes out the potential of a charged defect's images, as Kumagai and Oba's point charges (Phys. Rev. B 89, 195205) in the crystal's calculated static permittivity. Bader charges are from critic2, with the smooth valence density summed in the whole density's basins, so they can differ from all-electron ones. The warm-ups start from neutral atoms' density, which in a charged cell draws a harmless warning from VASP's mixer (BRMIX).", "definitions": "A positive shift is to a higher binding energy. It's that between two peaks of one sample, with one Fermi level, in the limit of few defects. A defect that moves the Fermi level also moves all the peaks together, which isn't counted. A charged defect's own potential is counted, with no screening by free carriers or by a nearby defect of the other sign. The initial-state part is from the Kohn–Sham core level in the ground state, and the screening part is the rest, which is negative where the electrons screen the hole better than at the reference. The final state is the one that an SCF with a closed shell reached, and there are no satellites, widths or intensities. Few atoms lie beside a dilute defect, so a shift doesn't show that its peak could be seen. A small v is a vacancy.", "lab_check": "This method missed its lab check, whose mark was a mean miss of 25%. On 36 shifts of a host's atom with one or two known bonds changed, r²SCAN's mean miss was 0.63 eV, or 56% of the measured shifts' mean size (59% in HSE06 and 52% in PBEsol). Of the 34 that were measured at 0.3 eV or more, it gave 33 the right sign and 1 almost no shift, but it gave the smaller shift of Si–H in silicon the wrong sign. All are lines of O, C, Si, Ge or As, so no metal's line was checked, and none was measured at a lone defect in a bulk crystal. They are of the same bond at a surface, at an interface or in a film, where its strain, screening and charge differ. Our shift was too large in 13 of the 14 where our defect was charged (mostly O–H), and too small in 15 of the 22 where it was neutral. On 6 shifts between two forms of a guest, mostly in heavily doped or implanted samples, r²SCAN's mean miss was 2.55 eV (89%), with every sign right. Most of that miss is from two shifts in SiO₂ between forms of opposite charge, which it made about 2.5 times too large.", "known_error": "In our tests in r²SCAN, a cell about twice as large moved 35 shifts at 16 charged defects by a mean 0.02 eV (1.5% of their mean size) and at most 0.08, and 12 shifts at 6 neutral ones by a mean 0.04 eV (6%) and at most 0.15, at a deep defect in silicon. A cutoff of 600 eV with harder PAW files for the light elements moved 20 shifts by a mean 0.01 eV (0.7%). Like atoms' core levels in the perfect cells differ by up to 0.04 eV, and mostly by under 0.01, so a shift of under 0.1 eV means little. Searching 61 defects again, with three times the random moves, found a lower state at 7 of their 183 stable charges (4%).", "notes": ["With one k-point, atoms that should be alike beside a deep defect in silicon can differ in their places and shifts, and the most shifted of them is the one given. This host's narrow gap probably gives it the same error.", "This PAW file for As freezes the shallow 3d shell that holds the hole, which can put its shifts off, above all beside O or F. "], "lines": [{"line": "N 1s", "atom": "N1", "which": "the defect's own N", "neighbours_in_r²SCAN": "3 Ge at 1.94 to 1.95 Å", "Bader_charge_in_r²SCAN_e": -1.38, "against": "the line of N_Ge(-1) in the same crystal", "note": "With the hole the far atoms feel only part of the charge that they do of a hole in the perfect crystal (69% in PBEsol). So some charge may have fallen towards that hole, or another final state may lie close by, and this shift is less sure.", "shift_eV": {"r²SCAN": 0.3, "HSE06": 0.3, "PBEsol": 0.26}, "agreement_between_methods": "The three methods agree on the sign. They span 0.04 eV, or 14% of their mean size.", "parts_in_r²SCAN_eV": {"initial_state": 0.24, "screening": 0.06}, "alignment_and_images_included_in_r²SCAN_eV": 0.15, "reference_sites_in_r²SCAN": [{"neighbours": "3 Ge at 1.94 to 1.95 Å", "Bader_charge_e": -1.38}]}, {"line": "As 3d", "atom": "As2", "which": "the defect's own As", "neighbours_in_r²SCAN": "3 Ge at 2.45 to 2.46 Å and 1 N at 3.14 Å", "Bader_charge_in_r²SCAN_e": -0.34, "against": "the line of As_Ge(+1) in the same crystal", "note": "With the hole in the reference the lowest empty level lies only 0.17 eV in PBEsol above the highest filled one, at this k-point. So some charge may have fallen towards that hole, or another final state may lie close by, and this shift is less sure.", "shift_eV": {"r²SCAN": -1.06, "HSE06": -1.08, "PBEsol": -0.95}, "agreement_between_methods": "The three methods agree on the sign. They span 0.13 eV, or 13% of their mean size.", "parts_in_r²SCAN_eV": {"initial_state": -1.15, "screening": 0.09}, "alignment_and_images_included_in_r²SCAN_eV": -0.18, "reference_sites_in_r²SCAN": [{"neighbours": "4 Ge at 2.49 to 2.50 Å", "Bader_charge_e": -0.42}]}, {"line": "Ge 2p", "atom": "Ge4", "which": "the Ge whose bonds the defect changes most, or one of several such, which is on or near a site of its own, 1.9 Å from the nearest part of the defect", "neighbours_in_r²SCAN": "1 N at 1.94 Å and 3 Ge at 2.45 to 2.53 Å", "Bader_charge_in_r²SCAN_e": 0.51, "against": "the line of Ge in the perfect crystal", "shift_eV": {"r²SCAN": 0.44, "HSE06": 0.48, "PBEsol": 0.39}, "agreement_between_methods": "The three methods agree on the sign. They span 0.09 eV, or 21% of their mean size.", "parts_in_r²SCAN_eV": {"initial_state": 0.31, "screening": 0.13}, "alignment_and_images_included_in_r²SCAN_eV": -0.02, "reference_sites_in_r²SCAN": [{"neighbours": "4 Ge at 2.45 Å", "Bader_charge_e": 0.0}]}], "structure_in_r²SCAN": {"shape": "One N lies 0.78 Å from a 4-fold site of Ge, with 3 Ge at 1.94 to 1.95 Å. One As lies on a 4-fold site of Ge, with 3 Ge at 2.45 to 2.46 Å and 1 N at 3.14 Å. Those two atoms are 3.14 Å apart.", "largest_force_eV_per_Å": 0.03, "triplet_above_the_closed_shell_at_this_structure_and_k_point_eV": 0.66, "references": {"As_Ge(+1)": "One As lies on a 4-fold site of Ge, with 4 Ge at 2.49 to 2.50 Å.", "N_Ge(-1)": "One N lies 0.86 Å from a 4-fold site of Ge, with 3 Ge at 1.94 to 1.95 Å."}, "primitive_cell_Å": ["0.0000 2.8289 -2.8289", "-2.8285 -2.8288 0.0000", "0.0000 2.8289 2.8289"], "supercell_matrix": [[3, 6, 3], [3, 0, 3], [3, 0, -3]], "nearest_image_Å": 17}, "run_times": ["r²SCAN relaxation in VASP, with core levels and a triplet's single point, 3 runs (216 atoms): 1,334 to 2,244 s each on 16 vCPUs (AMD EPYC).", "r²SCAN relaxation of the perfect cell in VASP, with core levels (216 atoms): 403 s on 16 vCPUs (AMD EPYC).", "r²SCAN single point in VASP, and its Bader charges in critic2, 4 runs (216 atoms): 732 to 996 s each on 16 vCPUs (AMD EPYC, Intel Xeon).", "r²SCAN single points without a core hole and with each, in VASP, from a semilocal warm-up, 5 runs (216 atoms): 868 to 1,481 s each on 16 vCPUs (AMD EPYC).", "HSE06 single point without a core hole, in VASP, from a semilocal warm-up, 6 runs (216 atoms): 1,335 to 3,180 s each on 16 vCPUs (AMD EPYC, Intel Xeon).", "HSE06 single point with a core hole, in VASP, from a semilocal warm-up, 6 runs (216 atoms): 1,632 to 2,462 s each on 16 vCPUs (AMD EPYC).", "PBEsol single points without a core hole and with each, in VASP, from a semilocal warm-up, 5 runs (216 atoms): 379 to 939 s each on 16 vCPUs (AMD EPYC).", "PBEsol single point without a core hole, in VASP, from a semilocal warm-up (216 atoms): 180 s on 16 vCPUs (AMD EPYC)."]}